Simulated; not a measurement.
{"formula": "TlY(BO3)2", "space_group": "R-3", "property": "relaxed structure and formation energy", "method": {"name": "r²SCAN", "program": "our DFT code", "known_error": "On oxides and halides in our tests, it missed measured formation enthalpies by 0.07 eV per atom and volumes by 1% on average. Its competing phases and elements may have used any of our builds. Put on one zero, their energies agreed within 0.13 meV per atom in nine of ten, but about one magnetic run in fifty ended in another state."}, "notes": ["A learned potential took the relaxation's first steps, and DFT finished it. No distortion of lower symmetry was looked for, except any that an order of spins or orbitals brings, so the crystal may be unstable against one.", "The values with spin–orbit coupling rest on a further run, with no atom moved. All the others leave it out. In our tests on six compounds, our DFT code and VASP differed by 0.01 eV per atom on average in the coupling's effect on the formation energy.", "The hull is built from a list of measured and predicted phases of these elements, in the same method. Most of those were relaxed by a learned potential and then loosely by DFT, which in a few left the potential's cell as it was.", "In our tests the cohesive energies of 22 transition metals missed by 0.4 eV per atom on average, and a compound carries its elements' errors in proportion.", "Without spin–orbit coupling, which lowers free atoms of Tl, Pb, Bi and Po, the cohesive energy is too high.", "Our list of phases has no other structure of this formula, so none was compared.", "The gap in r²SCAN is typically 20 to 30% too narrow, by our tests."], "structure": {"cell": {"a": 4.979, "c": 16.375}, "sites": [["Tl", "3a", 0, 0, 0], ["Y", "3b", 0, 0, 0.5], ["B", "6c", 0, 0, 0.253], ["O", "18f", 0.0037, 0.2784, 0.2512]], "relaxed_in": "r²SCAN", "before_relaxation": {"source": "a calculated one, made by putting other elements into a structure from the Materials Project or the Crystallography Open Database and relaxing it with the learned potential PET-OMat", "space_group": "R-3", "cell": {"a": 5.026, "c": 16.604}, "sites": [["Tl", "3a", 0, 0, 0], ["Y", "3b", 0, 0, 0.5], ["B", "6c", 0, 0, 0.2526], ["O", "18f", 0.0076, 0.2798, 0.2507]]}}, "values": {"formation_energy_eV_per_atom": -2.528, "energy_above_hull_meV_per_atom": 13, "cohesive_energy_eV_per_atom": 6.09, "band_gap_eV": 2.85, "gap_is_direct": false, "least_direct_gap_eV": 3.49, "density_g_per_cm3": 5.82, "volume_Å3_per_atom": 11.72, "magnetic_order": "none", "formation_energy_with_spin_orbit_eV_per_atom": -2.516, "band_gap_with_spin_orbit_eV": 2.85, "least_direct_gap_with_spin_orbit_eV": 3.49, "dimensions_of_bonding": 3, "is_polar": false, "nearest_neighbours_Å": {"B–O": 1.38, "Tl–O": 2.27, "Y–O": 2.27}, "neighbours": {"Tl": "6 O at 2.27 Å [TlO₆ octahedron]", "Y": "6 O at 2.27 Å [YO₆ octahedron, angles 87 to 93°]", "B": "3 O at 1.38 Å", "O": "1 B at 1.38 Å, 1 Tl at 2.27 Å and 1 Y at 2.27 Å"}, "shortest_distances_of_other_pairs_Å": {"Tl–Y": 3.96}, "lowest_mixture_of_other_formulas": [{"formula": "TlBO3", "space_group": "R-3c", "share_of_atoms": 0.5, "formation_energy_eV_per_atom": -1.704, "structure_is_by_analogy": true}, {"formula": "YBO3", "space_group": "Cmcm", "share_of_atoms": 0.5, "formation_energy_eV_per_atom": -3.377, "structure_is_from": "the Materials Project"}], "energy_above_that_mixture_meV_per_atom": 13}, "notes_on_the_results": {"notes": ["Through its 6 O, Tl shares corners with 6 Y and 6 B. Through its 6 O, Y shares corners with 6 Tl and 6 B. Through its 3 O, B shares corners with 3 Tl and 3 Y.", "The formation energy is relative to hcp Tl, hcp Y (ferromagnetic in r²SCAN, unlike the real metal; the moments lower that metal by about 40 meV per Y atom), α-rhombohedral B and O₂ molecules.", "No moments survive from a start with parallel spins.", "The band gap is indirect, from the zone-boundary point k = (0.5, 0, 0.5) to Γ. The least direct gap lies at Γ. Here k is in the reciprocal axes of the conventional cell."]}, "run_times": {"relaxation_and_ground_state": ["The learned potential PET-MAD, first guess at the structure, which DFT may not use (10 atoms): 17 s on 4 vCPUs (AMD EPYC).", "Our DFT code, r²SCAN single point, 2 runs (10 atoms): 5 s (81 k-points, spin-polarised) and 7 s (400 k-points) on 4 vCPUs (AMD EPYC).", "Our DFT code, r²SCAN relaxation (10 atoms, 81 k-points, 6 steps): 6 s on 4 vCPUs (AMD EPYC).", "Our DFT code, r²SCAN single point with band energies, 2 runs (10 atoms, 81 k-points): 9 s (bands at 31 k-points) and 12 s (bands at 138 k-points) on 4 vCPUs (Intel Xeon).", "Our DFT code, r²SCAN single point (10 atoms, 4×4×4 k-mesh): 6 s on 4 vCPUs (Intel Xeon).", "Our DFT code, r²SCAN+SOC single point with band energies (10 atoms, 4×4×4 k-mesh, bands at 9 k-points): 13 s on 4 vCPUs (Intel Xeon).", "Together these used 5.0 vCPU-minutes."]}}